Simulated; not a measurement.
{"formula": "Ca2SiO4", "space_group": "I4/mmm", "property": "point defect", "of": {"defect": "Si vacancy"}, "method": {"name": "r²SCAN supercell at one k-point, searched from several starting structures in PBEsol, corrected for its size, and set against HSE06's band edges", "program": "VASP 6.6.1, with our DFT code for the band edges and the permittivity, and pydefect 0.10.1 for the correction", "known_error": "This sort of defect wasn't checked systematically, but donors' levels deeper than 0.1 eV were 0.4 eV from measured ones on average, and anion vacancies' 0.6 eV, and localised holes were up to 0.8 eV too deep; formation energies were 0.5 eV off for Schottky and Frenkel pairs, nearly all in halides, and a like calculation of neutral oxygen vacancies was 0.8 eV off."}, "notes": ["Charges from +2 to −4 were calculated, in a supercell of 63 atoms whose images lie 9.5 Å apart. There, at one mean-value k-point, away from Γ, VASP relaxed 35 defect structures with PBEsol, and then, with r²SCAN, the best at each charge that the defect held. A relaxation stops, often at its first step in the second functional, once it is predicted to gain under 4 meV more in the first or 8 meV in the second, and that gain is counted. One that runs out of steps may have up to 50 meV left. The size correction (after Kumagai and Oba) uses a static permittivity of 11.7 to 16.3 by axis.", "At a charge of −2 or above, the vacancy's holes can bond the anions around it in many ways. So further starting structures brought those anions together, or moved one towards the empty site. The most promising new structures, if any, were also relaxed in r²SCAN, and count where it finds them clearly lower. A still lower one isn't ruled out.", "The remaining notes are on the crystal's structure and ground state.", "The gap in r²SCAN is typically 20 to 30% too narrow, by our tests."], "caution": "Some of these results are doubtful; see the notes after them.", "structure": {"cell": {"a": 3.567, "c": 11.637}, "sites": [["Ca", "4e", 0, 0, 0.3538], ["Si", "2a", 0, 0, 0], ["O", "4c", 0, 0.5, 0], ["O", "4e", 0, 0, 0.1553]], "relaxed_in": "r²SCAN", "starting_structure": "a calculated one from the Materials Project"}, "values": {"host_band_gap_eV": 6.13, "stable_charges": null, "transition_levels": [{"charges": "+2/+1", "above_valence_band_eV": null, "below_conduction_band_eV": null}, {"charges": "+1/0", "above_valence_band_eV": null, "below_conduction_band_eV": null}, {"charges": "0/-3", "above_valence_band_eV": null, "below_conduction_band_eV": null}, {"charges": "-3/-4", "above_valence_band_eV": 2.58, "below_conduction_band_eV": 3.54, "kind": "hole localised at the defect"}], "formation_energy_with_fermi_level_at_valence_band_top_eV": {"+2": 4.27, "+1": null, "0": 5.42, "-1": 6.74, "-2": 8.72, "-3": 9.31, "-4": 11.89}, "formation_energy_with_fermi_level_in_mid_gap_eV": -0.36, "growth_for_these_energies": {"favours_the_defect": "most", "chemical_potentials_from_elements_at_0_K_eV": {"Si": -7.99}, "in_equilibrium_with": ["the phases into which the crystal would decompose, in its place", "O₂ gas at 1000 K and 1 bar", "solid Ca₃SiO₅ from the Materials Project", "solid Ca₈Si₅O₁₈ from the Materials Project"]}, "opposite_growth": {"chemical_potentials_from_elements_at_0_K_eV": {"Si": 0.0}, "in_equilibrium_with": ["the phases into which the crystal would decompose, in its place", "elemental Si"], "adds_to_formation_energy_eV": 7.99}, "unpaired_electrons": {"+2": 0, "0": 0, "-3": 1, "-4": 0}, "capture_of_a_carrier": {"charge_before": -3, "captures": "electron", "zero_phonon_line_eV": 3.55, "relaxation_energy_eV": 0.97, "mean_phonon_energy_meV": 53, "huang_rhys_factor": 18.1, "classical_barrier_to_nonradiative_capture_eV": 1.72, "emission_peak_if_radiative_eV": 2.58, "emission_width_at_300_K_eV": 0.61}}, "ground_state": {"method": "r²SCAN", "program": "our DFT code", "energy_above_hull_meV_per_atom": 153, "magnetic_order": "none"}, "notes_on_the_results": {"notes": ["Aligned by the mean electrostatic potential, HSE06's valence-band top lies 0.80 eV below r²SCAN's, and its conduction-band bottom 0.41 eV above r²SCAN's, whose gap is 4.92 eV with the supercell's settings. Unless it is said below, a deep level stays put while those edges move, so its depth changes by that edge's shift.", "The level (+1/0) isn't settled: at a charge of +1, its electron might trap itself in so polar a crystal, and no distortion that would trap it was calculated. Whatever that state's energy, the charges +2 and 0 cross 0.58 eV above the valence-band top and 5.55 eV below the conduction-band bottom. The charge of 0 may not be stable at all, since the state at a charge of +1 may lie lower. The level (0/−3) isn't settled, since if the localised hole comes out too deep, it comes out too near the valence band. The crossing (0/−4) doesn't depend on that, and lies 1.62 eV above the valence-band top. At the level (−3/−4) the hole is localised on a single O (one with 5 Ca neighbours). Its energy is taken from the orbital that it empties, in the distorted cell with that orbital filled, since r²SCAN would spread it out, and moves with the valence-band top from r²SCAN to HSE06.", "At a charge of −4, its 6 nearest O (at first 1.79 Å away) move about 0.2 Å outwards. At a charge of 0, one O atom nearby moves 1.4 Å, and then has 2 O at 1.45 to 1.48 Å. At a charge of +2, one O atom nearby moves 1.6 Å, and then has 2 O at 1.42 Å, while one other O atom moves 1.1 Å, and 4 atoms have between them formed 3 O–O bonds of 1.41 to 1.45 Å. At a charge of −3 the defect has the localised hole. 77% of its orbital is on one O, with 9% on one Ca nearby. The O's 5 bonds to Ca, of 2.08 to 2.37 Å, lengthen by between 0.07 and 0.13 Å.", "At a charge of −2 it or the atoms near it can rearrange, but the best such structure that was found misses being stable by 0.71 eV where it comes nearest: its 6 nearest O (at first 1.79 Å away) move by up to 0.3 Å outwards and 0.1 Å inwards, and two O have formed a bond of 1.53 Å.", "These energies put the crystal 129 meV per atom above its competing phases of other formulas, so it is taken as level with them, which narrows the chemical potentials' range or fixes them.", "At a charge of −3 the defect can capture an electron from the conduction-band bottom, which frees 3.55 eV. The atoms then move, by 2.1 amu^½ Å in mass-weighted distance, and give 0.97 eV to phonons, so the emission peaks at 2.58 eV. Of that relaxation, 0.34 eV is the correction for the cell's size, mostly for the ions' polarisation beyond it. The motion and its forces are only those within the cell. By the forces that set off that motion, the phonons' mean energy is 53 meV, and so the Huang–Rhys factor is 18. That makes the band 0.53 eV wide at half its height in the cold, and 0.61 eV at 300 K. The two states' parabolas cross 1.7 eV up, which is the classical barrier to capture without light. Any error in HSE06's gap passes into these energies. Stiff modes rule the phonons' mean energy, so the Huang–Rhys factor is a lower bound. In our tests in GaN, this method's emission peaks were 0.15 to 0.9 eV too low.", "These further numbers aren't settled. A state at a charge of +1 isn't counted, since this method can't put a further, loosely held hole on the same footing as the trapped first one. If it is counted, then by r²SCAN's own states, at +2, +1, 0, −1, −2, −3 and −4, without the trapped one, (+2/+1) lies 0.05 eV above the valence-band top, and (+1/0) lies 1.10 eV above the valence-band top.", "There is only a bound on the energy at a charge of +1, so the levels on either side aren't settled. By this method a hole also traps itself in the perfect crystal, by 0.42 eV, so no more than the rest of its depth binds it to the defect.", "These numbers aren't settled, and are only for information. The charges that came out stable are +2, 0, −3 and −4. With the Fermi level at the valence-band top, the formation energy came out at 10.24 eV or less at a charge of +1. A bound isn't a run's energy, but that of the next charge with a weakly bound carrier added. Counted from the valence-band top, the runs put the level (+2/0) at 0.58 eV and the level (0/−3) at 1.29 eV.", "O₂ is taken as no richer than at 1000 K and 1 bar, and all else is at 0 K. With the Fermi level less than 3.15 eV below the conduction-band bottom its energy is below zero, so it would form until it had pushed the Fermi level back. No growth is in equilibrium with so unstable a crystal. Its own atoms' chemical potentials are on average 0.13 eV higher than those that are used, and one element's may be many times that, which would shift the formation energies, but not the levels.", "The size correction reaches 3.8 eV, so the energy at a charge of −4 is less sure. Only the nearest neighbours are listed, so longer bonds may be left out. HSE06 often makes so wide a gap too narrow, by a few tenths of an eV or, in the widest, by over 2 eV, so levels may lie further from one edge or both than is given, and one just inside the true gap may be missed. The edges' error also passes into the formation energies of charged states, and of those with a shallow or localised carrier.", "The remaining notes are on the crystal's structure and ground state.", "The crystal lies 153 meV per atom above another structure of this formula, a measured one (COD 9014595) in space group Pnma."]}, "run_times": {"this_property": ["Our DFT code, r²SCAN single point (7 atoms, 147 k-points): 5 s on 4 vCPUs (AMD EPYC).", "Our DFT code, HSE06 single point with band energies (7 atoms, 64 k-points, bands at 2 k-points): 86 s on 16 vCPUs (AMD EPYC).", "Our DFT code, r²SCAN single point with band energies (7 atoms, 243 k-points, bands at 4 k-points): 5 s on 4 vCPUs (AMD EPYC).", "Our DFT code, r²SCAN DFPT Γ-point phonons, permittivity and Born charges with their ground state (7 atoms, 147 k-points, further k-points of its own for the field's response): 17 s on 4 vCPUs (AMD EPYC).", "pydefect, finite-size charge corrections, 38 runs: 1 to 3 s each on 4 vCPUs, summing to 94 s.", "Its runs, timed or not, include those on the perfect crystal, and any on an element, but not those behind its hull of competing phases."]}}